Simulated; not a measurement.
{"material": "amorphous Zn₃₉Sn₃₇In₂₄ oxide", "family": "amorphous oxide semiconductors", "design": {"base": "Zn", "second": "Sn", "second_percent": 37, "third": "In", "third_percent": 24, "fourth": null, "fourth_percent": 0}, "nominal_atomic_percent": {"In": 9.64, "O": 59.84, "Sn": 14.86, "Zn": 15.66}, "method": "One cell of this glass, which learned potentials quenched from the melt and DFT then relaxed. One cell's values scatter about the glass's. Springs kept the hot anions from pairing. So fast a quench leaves more disorder than a real glass has, and the composition may really crystallise or unmix. VASP then calculated the cells in r²SCAN+rVV10 at one k-point, without spin. A cell counts as relaxed if no force is over 0.15 eV/Å. A learned potential proposes how the ions follow a strain or a field, and directions in which it slides are pinned. That can leave one cell's modulus a fifth too high. The moduli are Voigt's averages, an upper bound. Neighbours are counted within 1.32 times the cation's usual distance to its three nearest anions, and their means are over the cations. The mean bond length averages each kind of bond's median. The formation energy is from the elements' crystals and molecules, whose runs had their own cutoff and k-meshes, with no correction. The electrons' responses are plain r²SCAN's. ε∞ is from our DFT code, by perturbation theory on a 3×3×3 mesh, with the cells as VASP had relaxed them. The ions' part of κ is VASP's, with Born charges from a finite field at one k-point. The spectrum is VASP's, of independent electrons on a 3×3×3 mesh, with the empty bands raised by HSE06's shift. Tauc's line is fitted where α is 30,000 to 200,000 per cm, and no gap is given where it ends well below the cells' lowest transitions. The index is at 633 nm, from our DFT code's ε∞, with that spectrum's dispersion.", "check_against_measurements": {"summary": "Against measurements on dense films and bulk glasses of oxides and oxynitrides, this method's mean error, and its root-mean-square error in a change, were: density 1% low and 5% (45 cases); Young's modulus 18% low and 21% (29 cases); index 1% high and 3% (34 cases); dielectric constant κ 3% low and 37% (76 cases); Tauc gap 13% low and 23% (31 cases, and 1 with no value). Over amorphous materials of all sorts, they were 1% high and 2% for 50 bond lengths, and 1% high and 13% for 53 coordination numbers. No formation energy or thermal conductivity was compared. Those cases had ε∞ from VASP's finite field at one k-point, so the index and κ with our DFT code's ε∞ haven't been compared with measurements.", "properties": {"density": {"bar": "met", "least_change_taken_as_resolved": "12%"}, "Young's modulus": {"bar": "missed, with an error in a change of 21% (23% among films), against a bar of 11% and 64% for predicting no change", "least_change_taken_as_resolved": "26%"}, "refractive index": {"bar": "missed, with an error in a change of 4.1% among films, against a bar of 3.5% and 19% for predicting no change", "least_change_taken_as_resolved": "7%"}, "dielectric constant κ": {"bar": "missed, with an error in a change of 37% (45% among films), against a bar of 15% and 90% for predicting no change", "least_change_taken_as_resolved": "57%"}, "mean bond length": {"bar": "missed, with an error in a change of 2.7% among films, against a bar of 2% and 22% for predicting no change", "least_change_taken_as_resolved": "4%"}, "mean coordination number": {"bar": "missed, with an error in a change of 13% (15% among films), against a bar of 10% and 69% for predicting no change", "least_change_taken_as_resolved": "17%"}}}, "atoms_in_the_cell": {"In": 10, "O": 61, "Sn": 15, "Zn": 16}, "density_g_per_cm3": 6.552, "youngs_modulus_gpa": 122.287, "mean_coordination": 5.268, "mean_bond_length_angstrom": 2.067, "formation_energy_ev_per_atom": -1.737, "static_dielectric_constant": 19.202, "refractive_index": 2.156, "bulk_modulus_gpa": 108.426, "shear_modulus_gpa": 46.602, "electronic_dielectric_constant": 4.402, "hse06_gap_between_levels_at_gamma_ev": 2.352, "failures": [], "structure_from_the_learned_potential": {"cubic_cell_side_angstrom": 10.815, "positions_angstrom": {"In": [[0.134, 4.502, 9.088], [4.352, 0.801, 0.074], [7.916, 5.968, 9.001], [0.117, 6.733, 0.582], [0.709, 8.325, 3.61], [7.082, 10.423, 1.207], [5.349, 8.2, 9.286], [7.812, 0.761, 5.814], [8.223, 2.136, 9.202], [8.427, 5.353, 3.606]], "O": [[8.427, 1.939, 2.029], [1.559, 5.877, 10.195], [1.363, 5.632, 7.287], [5.179, 9.306, 2.912], [8.357, 10.043, 2.826], [9.917, 2.791, 10.304], [9.693, 10.201, 8.461], [7.237, 3.885, 9.624], [9.95, 7.636, 7.266], [8.552, 2.267, 7.166], [5.504, 9.403, 0.244], [3.797, 4.865, 5.417], [7.31, 4.225, 1.806], [7.312, 8.044, 8.197], [1.221, 0.459, 9.742], [2.379, 7.671, 2.497], [0.677, 0.517, 6.471], [9.232, 6.903, 4.854], [6.355, 5.237, 7.534], [0.635, 3.134, 7.545], [9.248, 5.125, 7.494], [3.558, 4.606, 8.262], [2.417, 4.526, 2.469], [5.137, 1.91, 9.301], [0.559, 8.639, 10.535], [6.548, 7.253, 5.481], [6.548, 10.806, 7.337], [0.623, 10.417, 3.434], [8.414, 8.797, 0.288], [0.419, 2.316, 2.415], [5.78, 1.211, 1.539], [1.67, 3.325, 10.091], [4.711, 4.436, 0.01], [2.772, 1.778, 1.142], [3.984, 10.398, 9.053], [3.462, 7.831, 10.36], [1.747, 8.932, 7.957], [3.248, 0.996, 3.754], [3.991, 7.434, 4.869], [6.405, 6.633, 10.335], [2.992, 1.933, 7.126], [10.249, 7.594, 2.258], [3.966, 10.439, 6.027], [4.598, 6.523, 2.178], [2.907, 10.049, 0.905], [4.132, 7.484, 7.728], [7.259, 3.937, 4.653], [10.044, 4.852, 2.243], [10.494, 0.359, 0.997], [9.383, 1.526, 4.672], [5.026, 3.534, 3.235], [1.643, 3.053, 4.975], [9.552, 5.623, 10.285], [8.931, 9.739, 5.902], [7.185, 6.78, 2.56], [10.031, 4.309, 5.022], [5.565, 2.719, 6.901], [7.961, 0.336, 10.146], [1.167, 8.439, 5.567], [6.343, 1.138, 4.388], [1.148, 5.958, 4.369]], "Sn": [[9.799, 0.706, 2.932], [0.844, 1.936, 0.378], [4.723, 0.874, 7.51], [2.439, 3.903, 6.697], [9.867, 9.937, 10.416], [0.048, 9.475, 6.922], [2.266, 9.461, 9.783], [0.617, 4.063, 3.503], [4.012, 8.44, 1.474], [3.105, 6.079, 3.71], [8.157, 7.953, 6.283], [6.698, 2.488, 2.887], [5.355, 3.878, 8.795], [6.011, 5.551, 1.126], [10.616, 6.025, 6.095]], "Zn": [[5.792, 7.721, 3.814], [2.121, 0.212, 2.407], [9.042, 3.698, 0.989], [7.816, 4.035, 6.558], [2.248, 0.915, 5.388], [3.388, 2.711, 2.781], [7.705, 9.936, 8.586], [2.713, 6.474, 8.683], [2.806, 4.56, 0.234], [1.355, 1.408, 8.12], [3.115, 8.638, 6.353], [10.371, 2.453, 6.044], [5.318, 3.585, 5.193], [5.04, 6.335, 6.419], [8.463, 8.18, 2.161], [4.815, 10.725, 4.214]]}}, "structure_relaxed_by_dft": {"cubic_cell_side_angstrom": 10.786, "positions_angstrom": {"In": [[0.135, 4.488, 9.053], [4.32, 0.814, 0.074], [7.903, 5.963, 8.985], [0.128, 6.69, 0.618], [0.695, 8.316, 3.611], [7.046, 10.393, 1.209], [5.331, 8.178, 9.261], [7.782, 0.769, 5.791], [8.2, 2.114, 9.183], [8.416, 5.346, 3.604]], "O": [[8.407, 1.929, 1.997], [1.542, 5.846, 10.173], [1.383, 5.62, 7.26], [5.178, 9.284, 2.898], [8.325, 10.021, 2.825], [9.9, 2.771, 10.255], [9.667, 10.185, 8.448], [7.232, 3.873, 9.612], [9.91, 7.62, 7.275], [8.531, 2.256, 7.151], [5.488, 9.363, 0.246], [3.802, 4.855, 5.388], [7.31, 4.221, 1.793], [7.282, 8.025, 8.18], [1.229, 0.458, 9.721], [2.356, 7.658, 2.486], [0.668, 0.517, 6.448], [9.223, 6.91, 4.837], [6.353, 5.222, 7.522], [0.645, 3.126, 7.512], [9.247, 5.118, 7.49], [3.562, 4.592, 8.228], [2.404, 4.525, 2.434], [5.138, 1.897, 9.277], [0.549, 8.586, 10.496], [6.539, 7.198, 5.466], [6.523, 10.76, 7.302], [0.618, 10.404, 3.463], [8.378, 8.743, 0.281], [0.411, 2.316, 2.404], [5.75, 1.217, 1.532], [1.678, 3.307, 10.046], [4.697, 4.415, 0.005], [2.757, 1.784, 1.143], [3.976, 10.363, 9.026], [3.443, 7.795, 10.334], [1.741, 8.923, 7.93], [3.245, 0.991, 3.74], [3.973, 7.432, 4.849], [6.374, 6.603, 10.308], [2.987, 1.923, 7.093], [10.213, 7.598, 2.256], [3.954, 10.399, 6.004], [4.573, 6.5, 2.171], [2.891, 10.021, 0.907], [4.125, 7.455, 7.709], [7.249, 3.929, 4.638], [10.037, 4.865, 2.223], [10.487, 0.335, 1.006], [9.348, 1.542, 4.652], [5.02, 3.56, 3.189], [1.67, 3.044, 4.934], [9.509, 5.574, 10.303], [8.901, 9.717, 5.879], [7.153, 6.754, 2.565], [10.011, 4.31, 5.012], [5.555, 2.705, 6.881], [7.93, 0.327, 10.136], [1.137, 8.367, 5.572], [6.308, 1.173, 4.38], [1.153, 5.936, 4.355]], "Sn": [[9.768, 0.713, 2.92], [0.837, 1.933, 0.371], [4.708, 0.862, 7.487], [2.446, 3.889, 6.666], [9.834, 9.889, 10.4], [0.04, 9.454, 6.908], [2.253, 9.428, 9.762], [0.614, 4.052, 3.489], [3.997, 8.414, 1.47], [3.097, 6.065, 3.695], [8.131, 7.933, 6.272], [6.691, 2.493, 2.86], [5.35, 3.862, 8.775], [5.984, 5.523, 1.131], [10.61, 6.04, 6.078]], "Zn": [[5.777, 7.698, 3.812], [2.104, 0.211, 2.405], [9.014, 3.78, 0.902], [7.794, 4.028, 6.55], [2.23, 0.907, 5.361], [3.375, 2.711, 2.79], [7.677, 9.915, 8.569], [2.715, 6.44, 8.675], [2.793, 4.53, 0.269], [1.355, 1.401, 8.098], [3.105, 8.608, 6.341], [10.331, 2.447, 6.037], [5.318, 3.564, 5.163], [5.02, 6.302, 6.404], [8.419, 8.153, 2.166], [4.808, 10.698, 4.199]]}}, "run_times": ["r²SCAN response to a field in our DFT code, 4 runs (102 atoms): 28 to 41 s each on one H100."]}